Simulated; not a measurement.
{"formula": "CaFe4Sb12", "space_group": "Im-3", "property": "electric field gradients and quadrupole couplings", "method": {"name": "r²SCAN", "program": "dft", "known_error": "In our tests on 74 crystals, none a known magnet or with a U, 83 quadrupole couplings lay typically 10% from the measured ones, but small ones can be far off, and in four salts with nearly degenerate d orbitals Fe's Mössbauer splittings were mostly 1.6 to 3 times too large."}, "notes": ["The gradients are for atoms at rest. Vzz is the tensor's principal value of largest size. A coupling is the size of eQVzz/h, for the isotope's tabulated quadrupole moment Q (Stone, IAEA, INDC(NDS)-0833, 2021).", "Spin–orbit coupling is left out, which can move the gradients at and beside Sb. In our tests it moved some heavy elements' by next to nothing, and Bi's in Bi₂Se₃ by over half.", "The gradients are those of the magnetic state, whose order, uneven filling of the orbitals or slight distortion can give a site a gradient or an asymmetry that the structure's symmetry forbids. Where it makes a site's atoms differ, the largest is given. An NQR line leaves out the hyperfine field of that order, which would split it.", "The remaining notes are on the crystal's structure and ground state.", "r²SCAN puts the magnetic metals Cr, Fe and Co too low in energy beside many of their compounds, so one that has been made can seem unstable, most of all where that element is among its competing phases.", "r²SCAN can give a metal moments that are too large, or that the real one lacks, and can choose the wrong order."], "caution": "Some of these results are doubtful; see the notes after them.", "values": {"sites": {"Ca": {"Vzz_1e21_V_per_m2": 0.0}, "Fe": {"Vzz_1e21_V_per_m2": 5.12, "asymmetry": 0.0}, "Sb": {"Vzz_1e21_V_per_m2": -18.0, "asymmetry": 0.42, "Vzz_axis": "along ⟨100⟩", "isotope": "121Sb", "quadrupole_coupling_size_MHz": 237, "highest_NQR_line_MHz": 68.7}}}, "structure": {"cell": {"a": 9.199}, "sites": [["Ca", "2a", 0, 0, 0], ["Fe", "8c", 0.25, 0.25, 0.25], ["Sb", "24g", 0, 0.1598, 0.3364]], "relaxed_in": "r²SCAN", "starting_structure": "a calculated one from the Materials Project"}, "ground_state": {"method": "r²SCAN", "program": "dft", "energy_above_hull_meV_per_atom": 47, "magnetic_order": "antiferromagnetic"}, "notes_on_the_results": {"notes": ["By Löwdin's projections, Sb's p orbital along the axis of Vzz holds 1.22 electrons, and the two across it 1.07 each on average. These counts move charge from anions to cations, so they compare only between sites with like neighbours, and to about 0.03 electron. In our tests an imbalance of under 0.2 electron followed the gradient poorly.", "At Fe, a coarser mesh of k-points may change the gradient by up to a quarter, or by 0.04 × 10²¹ V/m² where it is small."]}, "run_times": {"this_property": ["r²SCAN single point with electric field gradients, 2 runs (34 atoms, spin-polarised): 37 s (5×5×5 k-mesh) and 56 s (128 k-points) on 16 vCPUs (AMD EPYC).", "r²SCAN single point (34 atoms, 128 k-points, spin-polarised): 74 s on 16 vCPUs (AMD EPYC).", "Together these used 45 vCPU-minutes."]}}